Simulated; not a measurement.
{"formula": "CaCm(PO4)2", "space_group": "P-1", "property": "electric field gradients and quadrupole couplings", "method": {"name": "r²SCAN", "program": "dft", "known_error": "In our tests on 74 crystals, none a known magnet or with a U, 83 quadrupole couplings lay typically 10% from the measured ones, but small ones can be far off, and in four salts with nearly degenerate d orbitals Fe's Mössbauer splittings were mostly 1.6 to 3 times too large."}, "notes": ["The gradients are for atoms at rest. Vzz is the tensor's principal value of largest size. A coupling is the size of eQVzz/h, for the isotope's tabulated quadrupole moment Q (Stone, IAEA, INDC(NDS)-0833, 2021). A site's number counts its element's sites in the structure's order.", "Spin–orbit coupling is left out, which can move the gradients at and beside Cm. In our tests it moved some heavy elements' by next to nothing, and Bi's in Bi₂Se₃ by over half.", "The gradients are those of the magnetic state, whose order, uneven filling of the orbitals or slight distortion can give a site a gradient or an asymmetry that the structure's symmetry forbids. Where it makes a site's atoms differ, the largest is given. An NQR line leaves out the hyperfine field of that order, which would split it.", "The remaining notes are on the crystal's structure and ground state.", "Nearly all the compounds of Cm from which the hull is built are copies of like elements' compounds, so a missing competing phase is likelier than usual.", "A partly filled 5f shell has several states in r²SCAN, and a calculation can end in one that is up to 0.1 eV per atom above the lowest, with another gap and another ranking of the magnetic orders.", "The ground state's moments on curium are the spins alone, without the orbital moments that spin–orbit coupling brings. The real moments on curium, and their order, may be quite different, or they may vanish.", "r²SCAN can choose the wrong magnetic order in a metal."], "caution": "Some of these results are doubtful; see the notes after them.", "structure": {"cell": {"a": 6.385, "b": 6.643, "c": 6.898, "alpha": 88.9, "beta": 88.74, "gamma": 76.45}, "sites": [["Ca", "2i", 0.0887, 0.2218, 0.1482], ["Cm", "2i", 0.3913, 0.2748, 0.6645], ["P", "2i", 0.1157, 0.6964, 0.3403], ["P", "2i", 0.3916, 0.8012, 0.8347], ["O", "2i", -0.0054, 0.3872, 0.8256], ["O", "2i", 0.0607, 0.2434, 0.5019], ["O", "2i", 0.2014, 0.9811, 0.8866], ["O", "2i", 0.22, 0.8751, 0.2804], ["O", "2i", 0.2946, 0.6165, 0.7969], ["O", "2i", 0.3148, 0.532, 0.4088], ["O", "2i", 0.4359, 0.25, 0.0091], ["O", "2i", 0.5019, 0.1231, 0.3477]], "relaxed_in": "r²SCAN", "starting_structure": "a guess, made by putting other elements into another crystal's structure, with its cell estimated from like compounds, by learned potentials and a fit to DFT's volumes"}, "values": {"sites": {"Ca": {"Vzz_1e21_V_per_m2": 2.32, "asymmetry": 0.37, "isotope": "43Ca", "quadrupole_coupling_size_MHz": 2.29, "highest_NQR_line_MHz": 0.484}, "Cm": {"Vzz_1e21_V_per_m2": null}, "P1": {"Vzz_1e21_V_per_m2": 1.38, "asymmetry": 0.93}, "P2": {"Vzz_1e21_V_per_m2": 0.88, "asymmetry": 0.19}, "O1": {"Vzz_1e21_V_per_m2": 6.67, "asymmetry": 0.22, "Vzz_axis": "towards a neighbouring P", "isotope": "17O", "quadrupole_coupling_size_MHz": 4.13, "highest_NQR_line_MHz": 1.23}, "O2": {"Vzz_1e21_V_per_m2": 6.52, "asymmetry": 0.43, "Vzz_axis": "towards a neighbouring P", "isotope": "17O", "quadrupole_coupling_size_MHz": 4.04, "highest_NQR_line_MHz": 1.17}, "O3": {"Vzz_1e21_V_per_m2": 5.79, "asymmetry": 0.5, "Vzz_axis": "towards a neighbouring P", "isotope": "17O", "quadrupole_coupling_size_MHz": 3.58, "highest_NQR_line_MHz": 1.03}, "O4": {"Vzz_1e21_V_per_m2": 5.94, "asymmetry": 0.41, "Vzz_axis": "towards a neighbouring P", "isotope": "17O", "quadrupole_coupling_size_MHz": 3.67, "highest_NQR_line_MHz": 1.07}, "O5": {"Vzz_1e21_V_per_m2": 6.93, "asymmetry": 0.22, "Vzz_axis": "towards a neighbouring P", "isotope": "17O", "quadrupole_coupling_size_MHz": 4.29, "highest_NQR_line_MHz": 1.27}, "O6": {"Vzz_1e21_V_per_m2": 6.71, "asymmetry": 0.88, "Vzz_axis": "towards a neighbouring P", "isotope": "17O", "quadrupole_coupling_size_MHz": 4.15, "highest_NQR_line_MHz": 1.12}, "O7": {"Vzz_1e21_V_per_m2": 7.55, "asymmetry": 0.04, "Vzz_axis": "towards a neighbouring P", "isotope": "17O", "quadrupole_coupling_size_MHz": 4.68, "highest_NQR_line_MHz": 1.4}, "O8": {"Vzz_1e21_V_per_m2": 6.51, "asymmetry": 0.79, "Vzz_axis": "towards a neighbouring P", "isotope": "17O", "quadrupole_coupling_size_MHz": 4.03, "highest_NQR_line_MHz": 1.1}}}, "ground_state": {"method": "r²SCAN", "program": "dft", "energy_above_hull_meV_per_atom": 80, "magnetic_order": "ferromagnetic"}, "notes_on_the_results": {"notes": ["In 10²¹ V/m², Vzz comes out as +28.4 (asymmetry 0.89) at Cm. That isn't given as a value, since the f shell may be partly filled, and this calculation can't be relied on for which of its orbitals are filled.", "By Löwdin's projections, O5's p orbital along the axis of Vzz holds 1.56 electrons, and the two across it 1.73 each on average; O6's p orbital along the axis of Vzz holds 1.56 electrons, and the two across it 1.73 each on average; O7's p orbital along the axis of Vzz holds 1.55 electrons, and the two across it 1.74 each on average. These counts move charge from anions to cations, so they compare only between sites with like neighbours, and to about 0.03 electron. In our tests an imbalance of under 0.2 electron followed the gradient poorly.", "At Ca, P1 and P2, a coarser mesh of k-points may change the gradient by up to a quarter, or by 0.04 × 10²¹ V/m² where it is small.", "Where the asymmetry is near 1, Vzz's sign and axis say little.", "The remaining notes are on the crystal's structure and ground state.", "The ground state's Fermi level lies about 0.2 eV below a gap of about 3.7 eV, with 2 holes between them for every 24 atoms. r²SCAN puts the filled 5f levels of curium too high and the empty ones too low, which can close a gap, and then makes its magnetic order unreliable. Such salts are usually insulators, so the real crystal may well have a gap."]}, "run_times": {"this_property": ["r²SCAN single point with electric field gradients, 2 runs (24 atoms, spin-polarised): 3.8 min (320 k-points) and 9.3 min (672 k-points) on 16 vCPUs (Intel Xeon).", "r²SCAN single point (24 atoms, 384 k-points, spin-polarised): 6.5 min on 16 vCPUs (Intel Xeon).", "Together these used 5.2 vCPU-hours."]}}